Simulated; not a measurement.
{"formula": "Y3CSb", "space_group": "Cmcm", "property": "Mössbauer parameters", "of": {"nucleus": "121Sb"}, "method": {"name": "r²SCAN", "program": "dft", "known_error": "These runs use the DFT code's usual PAW data, as the ground state did."}, "notes": ["The parameters are for atoms at rest. Velocities are for the γ ray of 37.13 keV. The coupling is eQVzz, for the ground level's tabulated quadrupole moment Q of −543 mb (Stone, IAEA, INDC(NDS)-0833, 2021).", "The hyperfine field rests on the calculated magnetic order, leaves out its orbital and dipolar parts, and isn't given as a value. At Sb in Pd₂MnSb it was 15% too large (Phys. Rev. C 13, OSTI 7362589).", "Spin–orbit coupling is left out, which can move the gradients at and beside Sb. In our tests it moved some heavy elements' by next to nothing, and Bi's in Bi₂Se₃ by over half.", "The gradients are those of the magnetic state, whose order, uneven filling of the orbitals or slight distortion can give a site a gradient or an asymmetry that the structure's symmetry forbids.", "The remaining notes are on the crystal's structure and ground state.", "r²SCAN can give a metal moments that are too large, or that the real one lacks, and can choose the wrong order."], "values": {"sites": {"Sb": {"isomer_shift_mm_per_s": 1.61, "quadrupole_coupling_mm_per_s": 4.04, "Vzz_1e21_V_per_m2": -9.2, "asymmetry": 0.28, "Vzz_axis": "along a", "contact_hyperfine_field_T": null}}}, "structure": {"cell": {"a": 3.887, "b": 12.644, "c": 9.631}, "sites": [["Y", "4c", 0, 0.052, 0.25], ["Y", "8f", 0, 0.3765, 0.0494], ["C", "4a", 0, 0, 0], ["Sb", "4c", 0, 0.7474, 0.25]], "relaxed_in": "r²SCAN", "starting_structure": "a calculated one from the Open Quantum Materials Database"}, "ground_state": {"method": "r²SCAN", "program": "dft", "energy_above_hull_meV_per_atom": 0, "magnetic_order": "antiferromagnetic"}, "notes_on_the_results": {"notes": ["At Sb the calculation gives a contact hyperfine field of size 4.4 T.", "By Löwdin's projections in the DFT code, Sb's valence shell holds 1.51 s and 3.96 p electrons, of which the p orbital along the axis of Vzz holds 1.34 electrons, and the two across it 1.31 each on average. These counts move charge from anions to cations, so they compare only between sites with like neighbours, and to about 0.03 electron. In our tests an imbalance of under 0.2 electron followed the gradient poorly. In a few test crystals an s electron was worth about −19 mm/s of shift, and a p electron +1.", "The isomer shift is against InSb, from the density at the nucleus by a straight line that is fitted to the measured shifts of 16 sites. How well it ranks similar crystals hasn't been tested."]}, "run_times": {"this_property": ["r²SCAN single point with electric field gradients (20 atoms, 384 k-points, spin-polarised): 2.5 min on 16 vCPUs (Intel Xeon).", "r²SCAN single point with electric field gradients on a coarser k-mesh as a check (20 atoms, 192 k-points, spin-polarised): 56 s on 16 vCPUs (Intel Xeon).", "r²SCAN single point (20 atoms, 216 k-points, spin-polarised): 90 s on 16 vCPUs (AMD EPYC).", "Together these used 79 vCPU-minutes."]}}